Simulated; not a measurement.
{"formula": "Ti4GaC2", "space_group": "Cmcm", "property": "surface energy and work function", "of": {"face": "(0 0 1)", "terminations": ["Ti, with C at 0.50 Å beneath it as cut", "TiGa, with Ti at 1.60 Å beneath it as cut"]}, "method": {"name": "r²SCAN on a slab", "program": "dft", "known_error": "In our r²SCAN tests, work functions were 0.2 eV too low on average and up to 0.7 (37 faces of 16 crystals), and five elements' mean surface energies within 21% of measurement; compounds' are untested."}, "notes": ["The surface stress is rough: in our test on one face of a metal, it went from 0.8 to 1.9 N/m with the mesh and the thickness.", "The cut breaks 30.3 Ti–Ti (2.90 to 3.29 Å), 18.2 Ti–Ga (2.63 to 2.99 Å) and 6.1 Ti–C (2.17 Å) bonds per nm², for the two new faces together.", "The slab's two sides differ, so its energy and stress are their means, and any pair of numbers is in the order of the terminations.", "The slab is bare and stoichiometric. A learned potential (PET-OMat) chose its cut and starting positions, from which r²SCAN relaxed it, with its middle held. A reconstruction may have been missed, and no other thickness was tried."], "structure": {"cell": {"a": 3.151, "b": 10.484, "c": 11.01}, "sites": [["Ti", "4a", 0, 0, 0], ["Ti", "4c", 0, 0.4163, 0.25], ["Ti", "8f", 0, 0.259, 0.6043], ["Ga", "4c", 0, 0.1106, 0.25], ["C", "8f", 0, 0.3652, 0.0593]], "relaxed_in": "r²SCAN", "starting_structure": "a calculated one from the Alexandria database", "slab": {"atoms": 14, "thickness_A": 11.0, "surface_cell": {"a": 3.15, "b": 5.47, "gamma": 73.3}}}, "values": {"mean_surface_energy_J_per_m2": 2.17, "work_function_eV": [3.08, 4.13], "mean_tensile_surface_stress_averaged_over_directions_N_per_m": 2.7, "outer_atoms_move_out_from_slab_middle_A": [{"Ti": -0.02}, {"Ti": -0.16, "Ga": 0.16}]}, "ground_state": {"method": "r²SCAN", "program": "dft", "energy_above_hull_meV_per_atom": 36, "magnetic_order": "none"}, "run_times": {"this_property": ["The learned potential PET-OMat, first guess at the structure, which DFT may not use (14 atoms): 14 s on 4 vCPUs (AMD EPYC).", "The learned potential PET-OMat, screening and relaxations of candidate slabs, 4 runs (at most 112 atoms): from 52 s (1 face) to 3.0 min (13 faces) on 16 vCPUs, summing to 6.3 min.", "r²SCAN relaxation in a fixed cell (14 atoms, 84 k-points, cell with vacuum, 6 steps): 53 s on 4 vCPUs (AMD EPYC).", "r²SCAN relaxation in a fixed cell, 4 runs (cell with vacuum): from 75 s (28 atoms, 48 k-points, 5 steps) to 2.1 min (42 atoms, 36 k-points, 7 steps) on 16 vCPUs, summing to 6.4 min.", "r²SCAN single point, 3 runs (14 atoms): from 67 s (1,080 k-points) to 1.9 min (1,260 k-points) on 4 vCPUs (AMD EPYC), summing to 4.2 min.", "r²SCAN single point, 6 runs: from 35 s (14 atoms, 1,170 k-points) to 2.8 min (42 atoms, 90 k-points, cell with vacuum) on 16 vCPUs (Intel Xeon), summing to 8.1 min.", "Together these used 5.9 vCPU-hours.", "These runs were for 5 cuts of its faces together."]}}